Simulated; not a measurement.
{"formula": "MgPd2Au", "space_group": "Fm-3m", "property": "optical response and colour of a metal", "method": {"name": "r²SCAN", "program": "dft", "known_error": "In our tests on 21 metals, its reflectance near 633 nm missed the measured one by 4 percentage points in the median, but by 19 to 28 in copper, TiN and AuAl₂, and in an earlier test by 38 in VN."}, "notes": ["The spectrum is that of independent particles, without local fields or spin–orbit coupling. The free electrons' damping isn't calculated, but taken as 0.1 eV. The transitions between bands are smeared by 0.1 eV, and their lifetimes, which would smooth peaks and dips, are left out.", "A reflectance is a flat surface's at normal incidence, and the colour is that of its mirror reflection in daylight. They and ε are means over polarisations. The film is free-standing and has that mean ε, and the sunlight is AM1.5G. The sphere is far smaller than the wavelength, and a value for a range is a mean over photon energy.", "r²SCAN puts the filled d bands of Au too high, so any transitions from them begin too low, in a true metal by some tenths of an eV.", "The lowest plasmon is taken as the first energy at which ε₁ rises through zero with an ε₂ under 2, or under 5 if that zero is sharp."], "values": {"unscreened_plasma_energy_of_free_electrons_eV": 5.43, "lowest_plasmon_eV": null, "interband_onset_eV": null, "reflectance_percent": {"450 nm": 54, "550 nm": 56, "633 nm": 62, "650 nm": 64}, "permittivity_at_633_nm": {"ε1": -8.0, "ε2": 14}, "interband_ε2": {"0.5 eV": 28, "0.75 eV": 47, "1 eV": 37, "1.25 eV": 24, "1.5 eV": 26, "2 eV": 13, "3 eV": 8.5, "5 eV": 4.6}, "plasmonic_quality_−ε1/ε2_at_633_nm": 0.59, "colour_CIELAB": {"L*": 80, "a*": 2, "b*": 3, "C*": 4}, "sunlight_absorbed_by_an_opaque_piece_percent": 36, "daylight_through_a_10_nm_film_percent": 32, "absorption_of_a_small_sphere_in_water_um2_per_um3": {"400 to 700 nm": 23, "700 to 1350 nm": 4.8}, "mean_interband_ε2_from_800_to_2500_nm": 33}, "structure": {"cell": {"a": 6.344}, "sites": [["Mg", "4a", 0, 0, 0], ["Pd", "8c", 0.25, 0.25, 0.25], ["Au", "4b", 0.5, 0.5, 0.5]], "relaxed_in": "r²SCAN", "starting_structure": "a calculated one from the Open Quantum Materials Database"}, "ground_state": {"method": "r²SCAN", "program": "dft", "energy_above_hull_meV_per_atom": 40, "magnetic_order": "none"}, "notes_on_the_results": {"notes": ["The mean ε₁ first rises through zero at 5.07 eV, but with an ε₂ of 4.7 that is too damped to count as a plasmon. With such a loss a zero counts only if its width is under a fifth of its energy, and this one's width is more than that energy. The mean ε has no plasmon up to 24 eV.", "Up to 8 eV, the mean ε₂ of the transitions between bands has a local peak of 48 at 0.8 eV. It is already over 1 at 0.3 eV, the lowest energy that is looked at, so no onset is given.", "The absorption of a small sphere of it in water has no strong, clear peak between 0.5 and 5 eV, but rises to 75 μm² per μm³ by 5 eV. The sphere's plasmon needs ε₁ near −3.5 and a small ε₂.", "The remaining notes are on the crystal's structure and ground state.", "The crystal lies 40 meV per atom above another structure of this formula, one from OQMD in space group P4/mmm."]}, "run_times": {"this_property": ["r²SCAN single point with independent-particle optics (4 atoms, 1,024 k-points, 63 bands, k·p interpolation between the k-points): 21 s on 4 vCPUs (Intel Xeon)."]}}